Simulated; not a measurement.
{"formula": "Li2ThSnCl8", "space_group": "P-1", "property": "Mössbauer parameters", "of": {"nucleus": "119Sn"}, "method": {"name": "r²SCAN+rVV10", "program": "dft", "known_error": "In our tests its isomer shifts missed 27 measured ones by 0.12 mm/s on average, and its splittings were typically a quarter off, and too large for tin(II)."}, "notes": ["The parameters are for atoms at rest. Velocities are for the γ ray of 23.87 keV. The splitting has the sign of eQVzz, for the excited level's tabulated quadrupole moment Q of −132 mb (Stone, IAEA, INDC(NDS)-0833, 2021).", "The isomer shift is against CaSnO₃ or SnO₂, from the density at the nucleus by a straight line that is fitted to the measured shifts of 27 sites. How well it ranks similar crystals hasn't been tested.", "Spin–orbit coupling is left out, which can move the gradients at and beside Th and Sn. In our tests it moved some heavy elements' by next to nothing, and Bi's in Bi₂Se₃ by over half.", "The remaining notes are on the crystal's structure and ground state.", "The gap of a halide in r²SCAN+rVV10 is typically 25 to 35% too narrow, by our tests."], "values": {"sites": {"Sn": {"isomer_shift_mm_per_s": 4.35, "quadrupole_splitting_mm_per_s": 0.84, "Vzz_1e21_V_per_m2": -9.37, "asymmetry": 0.74, "Vzz_axis": "towards a neighbouring Cl"}}}, "structure": {"cell": {"a": 6.309, "b": 6.535, "c": 8.562, "alpha": 72.21, "beta": 90.04, "gamma": 78.61}, "sites": [["Li", "2i", 0.4535, 0.363, 0.6716], ["Th", "1a", 0, 0, 0], ["Sn", "1b", 0, 0, 0.5], ["Cl", "2i", 0.1088, 0.2382, 0.1817], ["Cl", "2i", 0.1011, 0.2592, 0.7024], ["Cl", "2i", 0.3952, 0.7465, 0.0572], ["Cl", "2i", 0.4122, 0.7403, 0.5533]], "relaxed_in": "r²SCAN+rVV10", "starting_structure": "a calculated one from the Alexandria database"}, "ground_state": {"method": "r²SCAN+rVV10", "program": "dft", "energy_above_hull_meV_per_atom": 83, "magnetic_order": "none"}, "notes_on_the_results": {"notes": ["By Löwdin's projections, Sn's valence shell holds 1.96 s and 1.26 p electrons, of which the p orbital along the axis of Vzz holds 0.47 electrons, and the two across it 0.40 each on average. These counts move charge from anions to cations, so they compare only between sites with like neighbours, and to about 0.03 electron. In our tests an imbalance of under 0.2 electron followed the gradient poorly. In a few test crystals an s electron was worth about +3.6 mm/s of shift, and a p electron −0.4."]}, "run_times": {"this_property": ["r²SCAN+rVV10 single point with electric field gradients (12 atoms, 120 k-points): 23 s on 16 vCPUs (Intel Xeon).", "r²SCAN+rVV10 single point (12 atoms, 120 k-points): 19 s on 16 vCPUs (Intel Xeon).", "Together these used 11 vCPU-minutes."]}}